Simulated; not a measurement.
{"material": "amorphous SiO₂/largely crystalline HfO₂ with an oxide layer of 50% Be and 50% Y", "family": "dipole layers between amorphous silica and largely crystalline hafnia", "design": {"dopant": "Be", "codopant": "Y", "share": 50}, "added_cations_1e14_per_cm2": {"Be": 3.63, "Y": 3.63}, "method": "Learned potentials made this structure. NEP89 quenched the two films, and PET-MAD relaxed them, and then, with every mass set to 25 u, melted the middle of the stack at 5000 K, held it at 3200 K for 4.5 ps, cooled it to 1400 K in 9 ps and then to 100 K, and relaxed it. r²SCAN at 500 eV (PAW, Γ point, dipole correction) then relaxed it for up to 12 steps, towards 0.12 eV/Å. Atoms tagged 0 stayed where the potentials put them, and those tagged 2 moved as one body. The undoped stacks' and crystalline oxides' values were calculated beforehand in the DFT code, with the same PAW files. A threshold shift is the vacuum step of a blank, which is the same stack with a layer of HfO₂, less this stack's.", "check_against_measurements": "This method missed its check: for six elements, differences between mean shifts were 0.32 V off, where 0.25 was allowed and predicting no change gives 0.44. That supports a large change's direction, and not its size. The other quantities are unchecked. No measured shift was compared for Be. Measured with Y alone, in other stacks: −0.14 V for 0.1 nm of its oxide, and −0.22 V for 0.7 nm (Zheng et al., IEEE Transactions on Electron Devices, 2022).", "limits": "There is no silicon channel, gate metal or fixed charge, and the layer was put at the interface by hand. The potentials have no explicit long-range electrostatics. PET-MAD's energies favour large dipoles more than r²SCAN's do, so it probably exaggerates differences between layers. The slab's free faces can set its gap. The melt's height is fixed by an assumed volume for each oxide, which the added thickness mostly repeats.", "note": "This is one small glass. Its step scatters from glass to glass by 0.6 to 1.2 V, depending on the layer, so only the mean of many is a prediction. A state's shares are as the DFT code divides it among the atoms, and another division would give other shares.", "zero_of_the_shifts": "The blank only adds HfO₂ to HfO₂, which should shift nothing, yet its vacuum step lies 0.26 ± 0.05 V from that of the stack with no layer, for an unknown cause. So the zero of these shifts is unsure by about that much, and those from the blank were mostly more negative than the measured ones. This layer's mean shift is negative from the blank and positive from the stack with no layer, so the calculation doesn't show which way it moves a threshold.", "threshold_shift_of_all_cells_V": {"mean": -0.148, "standard_error": 0.07, "cells": 128, "mean_from_the_stack_with_no_layer": 0.117}, "r2SCAN": {"vacuum_step_hafnia_less_silica_eV": -1.836, "slab_gap_eV": 3.81, "highest_filled_state_shares": {"O": 0.94, "Si": 0.03, "Hf": 0.0, "Y": 0.01, "Be": 0.01}, "lowest_empty_state_shares": {"O": 0.44, "Si": 0.0, "Hf": 0.55, "Y": 0.01, "Be": 0.0}, "threshold_shift_V": 0.418, "largest_force_left_eV_per_angstrom": 0.093, "dopants": {"Be": {"effective_coordination_number": 3.27, "oxygen_bond_angstrom": 1.592, "share_of_its_oxygens_on_Si": 0.71, "share_of_its_oxygens_on_Hf": 0.36}, "Y": {"effective_coordination_number": 5.3, "oxygen_bond_angstrom": 2.286, "share_of_its_oxygens_on_Si": 0.74, "share_of_its_oxygens_on_Hf": 0.47}}, "Si_O_Si_bridges": 36, "oxygens_on_one_Si": 24, "O_O_bonds": 0}, "structure_from_the_learned_potentials": {"cell_angstrom": [10.5, 10.5, 29.0], "elements": "O O O O O O Si O O O O O Si Si O O Si O O Si O O Si Si O O O Si O Si Si O O O O O Si O O O Si O O Si Si Si O Si Si Si Si Si O O Si Si O O O O O Si O O Si O O O O O O O Hf O Hf Hf O Hf Hf Hf O Hf O O O O O O O Hf Hf O Hf Hf O O O O Hf O O O Hf O O O O Hf O O O O O Hf O O O Hf Hf Hf O Hf O O O Hf Hf O O O O O O O O O O Hf Hf O O O Hf O O Y O Be O O O Y O Be Y Be O Be Y O O O", "tags": "110111010000111101000011111101010110011010100010111110011111100110000001211121212222122121212111212211212112111221112111122221221122122221211122111111111111111111", "positions_angstrom": [[4.265, 10.165, 13.956], [7.179, 0.104, 17.945], [5.738, 10.232, 6.588], [5.72, 5.867, 11.91], [10.39, 6.818, 12.171], [5.088, 1.195, 10.743], [6.43, 6.566, 7.817], [6.64, 3.231, 11.633], [1.25, 0.537, 7.701], [0.655, 1.933, 5.581], [3.642, 8.702, 7.026], [6.142, 5.999, 9.338], [5.074, 8.936, 13.334], [6.736, 6.368, 10.79], [10.05, 1.353, 9.424], [6.105, 5.495, 16.941], [0.728, 7.141, 8.218], [2.945, 3.587, 12.396], [9.621, 7.134, 5.671], [8.644, 1.46, 8.556], [10.139, 5.967, 7.975], [3.02, 0.403, 5.908], [1.469, 4.197, 12.699], [7.824, 3.132, 12.752], [7.124, 7.983, 10.858], [8.762, 1.891, 12.461], [8.138, 7.267, 13.121], [1.059, 1.563, 13.933], [0.461, 9.756, 5.476], [0.526, 10.398, 16.268], [0.999, 1.764, 8.738], [1.792, 5.346, 13.85], [2.16, 6.698, 7.565], [0.766, 7.261, 9.829], [4.915, 2.954, 9.252], [4.944, 6.432, 7.102], [1.363, 0.512, 6.085], [7.542, 2.283, 9.456], [6.583, 9.407, 13.022], [7.773, 0.113, 8.33], [3.974, 1.59, 9.544], [8.379, 9.39, 6.159], [0.523, 0.451, 12.857], [7.14, 9.61, 7.216], [4.124, 10.233, 6.966], [3.674, 7.267, 7.737], [0.289, 1.249, 15.354], [10.28, 2.947, 6.566], [8.966, 6.049, 12.374], [7.72, 8.599, 12.239], [3.377, 7.977, 10.773], [6.141, 2.447, 10.283], [8.687, 4.572, 13.192], [0.056, 8.493, 7.622], [9.87, 8.713, 6.169], [1.943, 7.53, 18.64], [2.95, 1.163, 17.567], [2.534, 6.792, 11.575], [2.346, 1.898, 9.679], [8.226, 5.687, 10.974], [8.103, 2.47, 16.421], [9.252, 5.818, 6.619], [8.962, 2.128, 7.104], [8.988, 9.623, 11.982], [6.931, 1.803, 15.438], [9.746, 4.379, 5.975], [3.961, 7.389, 9.332], [6.796, 8.162, 7.88], [7.65, 5.815, 7.024], [4.055, 0.388, 8.459], [0.745, 3.134, 7.881], [2.467, 9.294, 10.636], [5.173, 6.658, 21.994], [8.809, 0.801, 19.916], [3.481, 0.272, 19.308], [9.085, 7.588, 16.787], [5.172, 2.774, 23.467], [6.948, 9.224, 19.426], [3.422, 4.07, 23.097], [4.811, 4.098, 16.249], [1.673, 2.774, 23.47], [6.924, 9.321, 23.095], [10.423, 0.291, 21.709], [6.922, 2.82, 21.513], [0.782, 4.667, 11.352], [5.175, 8.026, 23.465], [5.172, 10.466, 23.519], [6.953, 3.463, 18.77], [3.421, 2.819, 21.512], [3.799, 0.348, 15.748], [3.423, 9.32, 23.095], [0.605, 6.917, 17.781], [6.92, 4.07, 23.097], [10.382, 5.233, 19.09], [6.432, 7.504, 18.632], [1.618, 6.516, 19.877], [3.423, 0.292, 21.706], [8.819, 5.516, 17.574], [8.671, 6.656, 21.995], [10.426, 8.07, 21.509], [1.63, 1.149, 19.876], [9.133, 8.749, 18.827], [10.423, 9.318, 23.096], [1.721, 3.956, 19.44], [3.424, 5.543, 21.708], [7.224, 8.194, 16.309], [5.078, 9.689, 19.715], [1.672, 6.656, 21.993], [5.123, 5.295, 19.78], [0.574, 3.074, 13.553], [9.934, 6.359, 15.419], [8.673, 8.025, 23.466], [8.672, 10.467, 23.524], [6.972, 5.469, 18.888], [5.4, 2.036, 16.059], [4.99, 7.696, 14.434], [10.424, 2.818, 21.515], [8.144, 2.01, 18.396], [10.433, 10.054, 19.568], [3.816, 3.832, 19.692], [3.498, 3.698, 17.675], [5.174, 1.407, 21.995], [3.424, 8.069, 21.51], [1.672, 5.216, 23.52], [5.172, 5.216, 23.522], [5.167, 7.418, 16.521], [1.673, 1.406, 21.997], [8.674, 2.775, 23.47], [4.488, 3.8, 14.324], [4.479, 8.311, 11.952], [8.669, 5.216, 23.523], [6.921, 5.542, 21.708], [3.909, 5.871, 15.676], [6.926, 8.071, 21.51], [1.672, 8.024, 23.464], [6.925, 0.294, 21.707], [1.674, 10.465, 23.523], [1.369, 2.594, 18.012], [10.422, 4.07, 23.099], [4.995, 9.498, 16.65], [2.022, 9.878, 15.917], [1.797, 9.1, 19.1], [8.675, 1.407, 21.998], [10.42, 5.542, 21.709], [8.72, 5.975, 19.952], [4.061, 5.778, 13.186], [7.137, 0.255, 15.29], [6.778, 9.822, 16.48], [0.203, 0.606, 17.762], [3.201, 7.313, 17.649], [7.127, 2.88, 14.217], [9.366, 4.286, 15.646], [9.888, 3.178, 18.597], [3.515, 2.88, 13.614], [0.584, 8.828, 11.461], [1.034, 6.178, 11.092], [0.876, 4.101, 16.648], [9.452, 0.573, 12.47], [1.69, 6.059, 15.89], [10.017, 9.182, 16.087], [4.605, 1.886, 19.726], [2.666, 1.721, 14.326]]}, "structure_after_r2SCAN": {"cell_angstrom": [10.5, 10.5, 29.0], "elements": "O O O O O O Si O O O O O Si Si O O Si O O Si O O Si Si O O O Si O Si Si O O O O O Si O O O Si O O Si Si Si O Si Si Si Si Si O O Si Si O O O O O Si O O Si O O O O O O O Hf O Hf Hf O Hf Hf Hf O Hf O O O O O O O Hf Hf O Hf Hf O O O O Hf O O O Hf O O O O Hf O O O O O Hf O O O Hf Hf Hf O Hf O O O Hf Hf O O O O O O O O O O Hf Hf O O O Hf O O Y O Be O O O Y O Be Y Be O Be Y O O O", "tags": "110111010000111101000011111101010110011010100010111110011111100110000001211121212222122121212111212211212112111221112111122221221122122221211122111111111111111111", "positions_angstrom": [[4.264, 10.154, 13.748], [7.062, 0.015, 17.743], [5.738, 10.232, 6.588], [5.85, 5.911, 11.919], [10.452, 6.796, 12.168], [5.083, 1.253, 10.714], [6.43, 6.566, 7.817], [6.617, 3.317, 11.517], [1.25, 0.537, 7.701], [0.655, 1.933, 5.581], [3.642, 8.702, 7.026], [6.142, 5.999, 9.338], [5.119, 8.93, 13.179], [6.804, 6.394, 10.745], [10.048, 1.35, 9.426], [6.103, 5.417, 16.662], [0.728, 7.141, 8.218], [2.93, 3.476, 12.163], [9.621, 7.134, 5.671], [8.644, 1.46, 8.556], [10.139, 5.967, 7.975], [3.02, 0.403, 5.908], [1.495, 4.15, 12.494], [7.825, 3.157, 12.588], [7.182, 8.006, 10.74], [8.763, 1.93, 12.251], [8.182, 7.328, 13.021], [1.063, 1.573, 13.751], [0.461, 9.756, 5.476], [0.478, 10.303, 15.982], [0.999, 1.764, 8.738], [1.858, 5.259, 13.663], [2.16, 6.698, 7.565], [0.776, 7.291, 9.821], [4.897, 2.966, 9.164], [4.944, 6.432, 7.102], [1.363, 0.512, 6.085], [7.53, 2.306, 9.404], [6.616, 9.433, 12.877], [7.773, 0.113, 8.33], [3.963, 1.611, 9.512], [8.379, 9.39, 6.159], [0.535, 0.483, 12.665], [7.14, 9.61, 7.216], [4.124, 10.233, 6.966], [3.674, 7.267, 7.737], [0.284, 1.236, 15.168], [10.28, 2.947, 6.566], [9.004, 6.08, 12.32], [7.767, 8.642, 12.108], [3.378, 8.016, 10.721], [6.121, 2.485, 10.198], [8.674, 4.584, 13.089], [0.056, 8.493, 7.622], [9.87, 8.713, 6.169], [1.859, 7.403, 18.393], [2.845, 1.075, 17.304], [2.536, 6.854, 11.558], [2.342, 1.902, 9.671], [8.306, 5.734, 10.894], [8.053, 2.347, 16.238], [9.252, 5.818, 6.619], [8.962, 2.128, 7.104], [9.026, 9.658, 11.83], [6.89, 1.721, 15.229], [9.746, 4.379, 5.975], [3.961, 7.389, 9.332], [6.796, 8.162, 7.88], [7.65, 5.815, 7.024], [4.055, 0.388, 8.459], [0.745, 3.134, 7.881], [2.472, 9.336, 10.619], [5.089, 6.442, 21.702], [8.732, 0.648, 19.646], [3.406, 0.119, 19.017], [9.05, 7.516, 16.499], [5.088, 2.558, 23.176], [6.844, 9.09, 19.189], [3.338, 3.854, 22.806], [4.791, 4.039, 16.002], [1.589, 2.559, 23.178], [6.84, 9.106, 22.803], [10.339, 0.076, 21.417], [6.839, 2.605, 21.221], [0.818, 4.684, 11.172], [5.091, 7.811, 23.173], [5.088, 10.251, 23.228], [6.817, 3.383, 18.494], [3.337, 2.604, 21.221], [3.758, 0.305, 15.524], [3.339, 9.105, 22.803], [0.522, 6.869, 17.507], [6.836, 3.855, 22.805], [10.317, 5.08, 18.744], [6.267, 7.383, 18.392], [1.534, 6.323, 19.573], [3.339, 0.077, 21.414], [8.749, 5.436, 17.282], [8.587, 6.441, 21.703], [10.342, 7.855, 21.217], [1.552, 0.987, 19.593], [9.042, 8.616, 18.516], [10.339, 9.102, 22.804], [1.658, 3.764, 19.197], [3.34, 5.327, 21.416], [7.168, 8.149, 16.133], [5.0, 9.562, 19.516], [1.588, 6.441, 21.701], [5.037, 5.181, 19.532], [0.564, 3.076, 13.385], [9.914, 6.255, 15.149], [8.589, 7.81, 23.174], [8.588, 10.252, 23.232], [6.896, 5.377, 18.62], [5.348, 1.96, 15.816], [5.009, 7.695, 14.271], [10.34, 2.602, 21.223], [8.004, 1.907, 18.191], [10.345, 9.9, 19.281], [3.751, 3.685, 19.42], [3.474, 3.616, 17.412], [5.09, 1.192, 21.703], [3.34, 7.854, 21.219], [1.588, 5.0, 23.228], [5.088, 5.001, 23.23], [5.127, 7.353, 16.333], [1.589, 1.191, 21.705], [8.59, 2.56, 23.178], [4.514, 3.754, 14.077], [4.558, 8.307, 11.8], [8.585, 5.001, 23.232], [6.837, 5.327, 21.416], [3.892, 5.816, 15.459], [6.842, 7.856, 21.218], [1.588, 7.809, 23.172], [6.841, 0.079, 21.415], [1.59, 10.25, 23.231], [1.261, 2.43, 17.781], [10.338, 3.855, 22.807], [4.896, 9.439, 16.483], [1.973, 9.8, 15.61], [1.714, 8.956, 18.88], [8.591, 1.192, 21.706], [10.336, 5.327, 21.418], [8.661, 5.829, 19.65], [4.097, 5.777, 13.045], [7.079, 0.173, 15.095], [6.713, 9.75, 16.286], [0.143, 0.431, 17.498], [3.13, 7.213, 17.426], [7.155, 2.837, 14.056], [9.3, 4.19, 15.419], [9.774, 3.026, 18.353], [3.536, 2.825, 13.382], [0.645, 8.827, 11.5], [1.047, 6.208, 11.039], [0.766, 4.086, 16.544], [9.48, 0.626, 12.224], [1.651, 5.96, 15.671], [9.955, 9.107, 15.733], [4.524, 1.722, 19.429], [2.663, 1.711, 14.146]]}, "run_times": ["melt and quench of 2 cells with the learned potential PET-MAD, 64 runs (162 atoms): 2,547 to 5,842 s each on 4 vCPUs (AMD EPYC, Intel Xeon).", "r²SCAN relaxation, 128 runs (162 atoms): 96 to 943 s each on 16 vCPUs (AMD EPYC, Intel Xeon).", "HSE06 single point, 4 runs (162 atoms): 410 to 901 s each on 16 vCPUs (AMD EPYC, Intel Xeon)."]}